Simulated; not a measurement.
{"series": "RuO(cymene)* → RuO* + cymene* (cymene is p-cymene, C10H14), on the clean faces of conductors", "what_changes": "the face", "about": "These values are gathered from the members' own records, and the series may have further members that aren't given here. A pair of members is compared in the methods that have both. The methods disagree on it if two put it in opposite orders, each by more than any stated margin, and it's otherwise too close to tell if one is within that margin. Signs are counted likewise. A percentage is null where the mean size is within the margin. Agreement between methods doesn't show that they're right.", "quantities": [{"quantity": "the reaction's energy, in eV", "methods_and_checks": ["Plane-wave PAW DFT. rev-vdW-DF2 made the structures and vibrations, from starts that learned potentials proposed, and r²SCAN+rVV10, optB88-vdW and RPBE are single points on those structures. optB88-vdW is close kin to rev-vdW-DF2, so their agreement shows little, and RPBE has no dispersion, so it binds large fragments too weakly. A star marks what is adsorbed. Each fragment is alone in its cell on a clean face, where a film that grows is crowded and rough. Energies are electronic, with no zero-point energy unless they say so. Against 9 binding energies of H, O and small molecules on Ru, Rh and Ir, derived from measurements, the mean absolute error was 0.33 eV (29% of the mean size) in rev-vdW-DF2, 0.49 (43%) in r²SCAN+rVV10, 0.33 (29%) in optB88-vdW and 0.29 (25%) in RPBE. In rev-vdW-DF2, all of them were too strong. RPBE's error is mostly that of NH₃ and two alkanes, which it binds too weakly or not at all. In rev-vdW-DF2, 7 differences between them of over 0.2 eV (0.61 on average) were 25% off, and 100% had the right sign. So rev-vdW-DF2 missed our pass mark (0.2 eV and 25%, with differences under 50% off and 85% right in sign). Trends between faces are barely tested. No measured case had a halogen, a precursor or a large ligand, or was on Mo or a compound. In all 26 whole reactions that were checked against tabulated enthalpies (of metal halides, carbonyls and RuO₄), all four methods put the way from the gaseous precursor to the film too far uphill, by a mean 1.6 to 1.9 eV a molecule (47% to 57% of the mean size). Their spread doesn't show this error, and how it's shared among the steps is unknown."], "members": [{"member": "Ru(0001)", "rev-vdW-DF2": -0.33, "r²SCAN+rVV10": -0.34, "optB88-vdW": -0.12, "RPBE": 0.37}, {"member": "Ru(10-11)", "note": "RuO(cymene)* has a ring that lies on the slab, and holds its Ru by only one carbon, so it's well on the way to splitting.", "rev-vdW-DF2": -0.37, "r²SCAN+rVV10": -0.36, "optB88-vdW": -0.38, "RPBE": -0.46}, {"member": "Ru(10-15)", "rev-vdW-DF2": -0.39, "r²SCAN+rVV10": -0.48, "optB88-vdW": -0.41, "RPBE": -0.44}], "agreement": {"margin": 0.05, "all methods but RPBE": {"on_each_member's_sign": {"agree": 3, "disagree": 0}, "on_each_pair's_order": {"agree": 1, "disagree": 0, "too_close_to_tell": 2}}, "all methods": {"on_each_member's_sign": {"agree": 2, "disagree": 1}, "on_each_pair's_order": {"agree": 1, "disagree": 0, "too_close_to_tell": 2}}, "r²SCAN+rVV10 against rev-vdW-DF2": {"on_each_member's_sign": {"agree": 3, "disagree": 0}, "on_each_pair's_order": {"agree": 1, "disagree": 0, "too_close_to_tell": 2}, "mean_difference": -0.03, "mean_absolute_difference_as_percent_of_the_mean_size": 10.1, "mean_absolute_difference_in_changes_between_members_as_percent_of_their_mean_size": null}, "optB88-vdW against rev-vdW-DF2": {"on_each_member's_sign": {"agree": 3, "disagree": 0}, "on_each_pair's_order": {"agree": 1, "disagree": 0, "too_close_to_tell": 2}, "mean_difference": 0.06, "mean_absolute_difference_as_percent_of_the_mean_size": 22.0, "mean_absolute_difference_in_changes_between_members_as_percent_of_their_mean_size": null}, "RPBE against rev-vdW-DF2": {"on_each_member's_sign": {"agree": 2, "disagree": 1}, "on_each_pair's_order": {"agree": 1, "disagree": 0, "too_close_to_tell": 2}, "mean_difference": 0.187, "mean_absolute_difference_as_percent_of_the_mean_size": 77.1, "mean_absolute_difference_in_changes_between_members_as_percent_of_their_mean_size": null}}}, {"quantity": "the barrier, as the rise from the reactants to the highest of them, the top and the products, in eV", "methods_and_checks": ["Plane-wave PAW DFT. rev-vdW-DF2 made the structures and vibrations, from starts that learned potentials proposed, and r²SCAN+rVV10, optB88-vdW and RPBE are single points on those structures. optB88-vdW is close kin to rev-vdW-DF2, so their agreement shows little, and RPBE has no dispersion, so it binds large fragments too weakly. A star marks what is adsorbed. Each fragment is alone in its cell on a clean face, where a film that grows is crowded and rough. Energies are electronic, with no zero-point energy unless they say so. Against 15 barriers of small molecules on Ru, Rh, Ir and NiAl, derived from measurements (three are those of functionals that match molecular beams, one of them RPBE), the mean absolute error was 0.41 eV (46% of the mean size) in rev-vdW-DF2, 0.50 (55%) in r²SCAN+rVV10, 0.35 (39%) in optB88-vdW and 0.16 (18%) in RPBE. On average rev-vdW-DF2 put the 7 from the gas 0.56 eV (77%) too low, the 5 splittings on the surface 0.29 eV (31%) too low and the 3 recombinations 0.28 eV (22%) too high. In rev-vdW-DF2, 29 differences between them of over 0.2 eV (0.87 on average) were 58% off, and 86% had the right sign. So rev-vdW-DF2 missed our pass mark (0.2 eV and 25%, with differences under 50% off and 85% right in sign). RPBE met it. Trends between faces are barely tested. No measured case had a halogen, a precursor or a large ligand, or was on Mo or a silicide. In all 26 whole reactions that were checked against tabulated enthalpies (of metal halides, carbonyls and RuO₄), all four methods put the way from the gaseous precursor to the film too far uphill, by a mean 1.6 to 1.9 eV a molecule (47% to 57% of the mean size). Their spread doesn't show this error, and how it's shared among the steps is unknown."], "members": [{"member": "Ru(0001)", "note": "On the lowest proposed path DFT couldn't converge this step's saddle, so the barrier is only an estimate, which may be too high or too low.", "r²SCAN+rVV10": 1.49, "optB88-vdW": 1.34, "RPBE": 1.82}, {"member": "Ru(10-11)", "note": "RuO(cymene)* has a ring that lies on the slab, and holds its Ru by only one carbon, so it's well on the way to splitting. ", "r²SCAN+rVV10": 0.87, "RPBE": 0.74}, {"member": "Ru(10-15)", "note": "The Ru–C distance is already 2.62 Å in the minimum before this saddle, as such a bond is stretched in the reactant too. ", "rev-vdW-DF2": 0.15, "r²SCAN+rVV10": 0.19, "optB88-vdW": 0.12, "RPBE": 0.01}]}]}